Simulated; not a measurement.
{"formula": "Li6CuB4O10", "space_group": "P1", "property": "surface energy and band edges", "of": {"face": "(1 2 1)", "terminations": ["Li, with 2 Li at 0.12 Å beneath it as cut", "Li, with Li at 1.40 Å, Li at 1.54 Å and CuB3O6 at 1.94 Å beneath it as cut"]}, "method": {"name": "r²SCAN on a slab", "program": "dft"}, "notes": ["The cut parts a slightly buckled plane of atoms, and a face that ends in the whole plane can have very different values.", "The cut breaks 11.7 Li–O (1.92 to 2.22 Å) bonds per nm², besides 2.9 Cu–O (2.70 to 2.73 Å) contacts, for the two new faces together.", "The slab's two sides differ, so its energy and stress are their means, and any pair of numbers is in the order of the terminations.", "The slab is bare and stoichiometric. A learned potential (PET-OMat) chose its cut.", "The remaining notes are on the crystal's structure and ground state.", "A real form can lie above another if it is made at high pressure or temperature. DFT can also misrank two forms, as r²SCAN puts rutile above anatase, and hcp Co above bcc.", "r²SCAN can choose the wrong magnetic order, or give one to a crystal that really has none."], "caution": "Some of these results are doubtful; see the notes after them.", "values": {"mean_surface_energy_J_per_m2": null, "ionisation_energy_eV": null, "electron_affinity_eV": null}, "structure": {"cell": {"a": 4.689, "b": 6.274, "c": 7.202, "alpha": 80.88, "beta": 71.39, "gamma": 76.6}, "sites": [["Li", "1a", 0, 0, 0], ["Li", "1a", 0.0281, 0.5998, 0.1906], ["Li", "1a", 0.0776, 0.4661, 0.904], ["Li", "1a", 0.5846, 0.2615, 0.8425], ["Li", "1a", 0.6532, 0.7758, 0.7819], ["Li", "1a", 0.8766, 0.4643, 0.5646], ["Cu", "1a", 0.8843, 0.9554, 0.4025], ["B", "1a", 0.2666, 0.1688, 0.6193], ["B", "1a", 0.353, 0.6477, 0.5507], ["B", "1a", 0.4153, 0.239, 0.2398], ["B", "1a", 0.5209, 0.7458, 0.178], ["O", "1a", 0.0229, 0.2285, 0.7775], ["O", "1a", 0.0476, 0.7188, 0.5718], ["O", "1a", 0.2108, 0.2489, 0.436], ["O", "1a", 0.2314, 0.8384, 0.1726], ["O", "1a", 0.3036, 0.3464, 0.0934], ["O", "1a", 0.4602, 0.5532, 0.7036], ["O", "1a", 0.5425, 0.0529, 0.6357], ["O", "1a", 0.5765, 0.6592, 0.3631], ["O", "1a", 0.7059, 0.128, 0.2134], ["O", "1a", 0.7723, 0.7213, 0.019]], "relaxed_in": "r²SCAN", "starting_structure": "a measured one from the Crystallography Open Database", "slab": {"atoms": 126, "thickness_A": 17.0, "surface_cell": {"a": 7.23, "b": 10.0, "gamma": 108.3}}}, "ground_state": {"method": "r²SCAN", "program": "dft", "energy_above_hull_meV_per_atom": 43, "magnetic_order": "ferromagnetic", "kind_of_order_is_decided_in_this_method": false}, "notes_on_the_results": {"notes": ["As cut, the slab has an electric field inside, from a polar cut or from charge that passes between its sides, and it wasn't relaxed. Another termination of this face needn't have one. Such a field tilts a slab's levels, and makes its energy depend on its thickness. So its figures are unreliable, and none is given as a value.", "The remaining notes are on the crystal's structure and ground state.", "The crystal's relaxation moved far from the starting structure.", "Another structure of this formula, one from the Materials Project in space group P-1, lies 32 meV per atom below the crystal.", "The magnetic order is undecided, since the lowest states are too close to rank with confidence.", "Without a U, the gap in r²SCAN of a compound with moments on an open d shell can be several times too narrow."], "on_the_method": {"known_error": "None applies, since it gives no value."}}, "run_times": {"this_property": ["The learned potential PET-OMat, first guess at the structure, which DFT may not use (21 atoms): 20 s on 4 vCPUs (AMD EPYC).", "The learned potential PET-OMat, screening and relaxations of candidate slabs, 4 runs: from 2.9 min (at most 96 atoms, 1 face) to 13 min (at most 96 atoms, 14 faces) on 16 vCPUs (AMD EPYC), summing to 31 min.", "r²SCAN single point, 12 runs (spin-polarised): from 12 s (21 atoms, 54 k-points) to 19 min (126 atoms, 48 k-points, cell with vacuum) on 16 vCPUs, summing to 47 min.", "r²SCAN single point with band energies (21 atoms, 45 k-points, bands at 1 k-point, spin-polarised): 5 s on 16 vCPUs (AMD EPYC).", "HSE06 single point with band energies (21 atoms, 45 k-points, bands at 7 k-points, spin-polarised): 83 s on 16 vCPUs (Intel Xeon).", "Together these used 21 vCPU-hours.", "These runs were for 4 cuts of its faces together."]}}